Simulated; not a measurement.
{"formula": "MnPd6Cu", "space_group": "Fm-3m", "property": "plasma frequency and Fermi velocity", "method": {"name": "r²SCAN", "program": "The DFT code and BoltzTraP2 26.3.1", "known_error": "In our tests on 28 metals, its plasma frequencies missed the measured ones by 13% in the median and were mostly too high, most of all in the magnets Fe and FeSn, at 1.7 and 2.6 times the measured."}, "notes": ["BoltzTraP2 interpolated the bands from 16243 irreducible k-points. The sums over the Fermi surface are at 300 K, without spin–orbit coupling. The plasma frequency is Drude's, unscreened. All electrons are taken to have one mean free path λ, which isn't calculated. Correlations that make electrons heavier are left out.", "These are the figures of the magnetic order that is given, and can change much with that order.", "The remaining notes are on the crystal's structure and ground state.", "r²SCAN can give a metal moments that are too large, or that the real one lacks, and can choose the wrong order."], "caution": "The crystal's structure or ground state is in some doubt; see the notes after the results.", "values": {"plasma_frequency_eV": 5.52, "rms_fermi_velocity_1e5_m_per_s": 4.14, "resistivity_times_mean_free_path_1e-16_ohm_m2": 8.1}, "structure": {"cell": {"a": 7.748}, "sites": [["Mn", "4a", 0, 0, 0], ["Pd", "24d", 0, 0.25, 0.25], ["Cu", "4b", 0.5, 0.5, 0.5]], "relaxed_in": "r²SCAN", "starting_structure": "a calculated one, made by putting other elements into a structure from the Materials Project or the Crystallography Open Database and relaxing it with the learned potential PET-OMat"}, "ground_state": {"method": "r²SCAN", "program": "dft", "energy_above_hull_meV_per_atom": 26, "magnetic_order": "antiferromagnetic", "kind_of_order_is_decided_in_this_method": false}, "notes_on_the_results": {"notes": ["On their own k-mesh, these sums have 0.99 states per eV and atom at the Fermi level.", "The remaining notes are on the crystal's structure and ground state.", "Another structure of this formula, one from Alexandria in space group P4/mmm, lies 11 meV per atom below the crystal.", "The magnetic order is undecided, since the lowest states are too close to rank with confidence."]}, "run_times": {"this_property": ["r²SCAN single point with band energies, 108 runs (16 atoms, 512 k-points, spin-polarised): from 31 s (bands at 48 k-points) to 97 s (bands at 264 k-points) on 16 vCPUs (AMD EPYC), summing to 2.0 h.", "BoltzTraP2, band interpolation and Boltzmann transport, 5 runs (16 atoms): from 6 s (26 bands, 48 irreducible k-points) to 32 s (28 bands, 1,794 irreducible k-points) on 4 vCPUs (AMD EPYC), summing to 73 s.", "BoltzTraP2, band interpolation and Boltzmann transport, 2 runs (16 atoms, 28 bands): 2.3 min (5,538 irreducible k-points) and 16 min (16,243 irreducible k-points) on 32 vCPUs (Intel Xeon).", "Together these used 42 vCPU-hours."]}}